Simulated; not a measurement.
{"formula": "Cu3TaTe4", "space_group": "P-43m", "property": "point defect", "of": {"defect": "interstitial Te"}, "method": {"name": "HSE06 supercell at one k-point, with the atoms held where r²SCAN+rVV10 left them after a search in PBEsol, and corrected for its size", "program": "VASP 6.6.1, with our DFT code for the band gap and the permittivities, and pydefect 0.10.1 for the correction", "known_error": "This sort of defect wasn't checked systematically, but donors' levels deeper than 0.1 eV were 0.3 eV from measured ones on average, and anion vacancies' 0.5 eV."}, "notes": ["Charges from +2 to −2 were calculated, in a supercell of 48 atoms whose images lie 10.2 Å apart. There, at one mean-value k-point, away from Γ, VASP relaxed 18 defect structures with PBEsol, and then, with r²SCAN+rVV10, the best at each charge that the defect held. A relaxation stops, often at its first step in the second functional, once it is predicted to gain under 4 meV more in the first or 8 meV in the second, and that gain is counted. One that runs out of steps may have up to 50 meV left. The size correction (after Kumagai and Oba) uses a static permittivity of 9.2.", "Each charge's spin was chosen at a k-point that splits degenerate levels, and in PBEsol unless another came close there, so a higher one may be the true one. Only its likeliest places were calculated, so a lower one may have been missed. Only the nearest neighbours are listed, so longer bonds may be left out.", "The remaining notes are on the crystal's structure and ground state.", "r²SCAN+rVV10 puts Cu's and Ag's filled d levels too high, so such a compound's gap is typically 0.6 to 1.1 eV too narrow, and can close."], "caution": "Some of these results are doubtful; see the notes after them.", "structure": {"cell": {"a": 5.903}, "sites": [["Cu", "3c", 0, 0.5, 0.5], ["Ta", "1b", 0.5, 0.5, 0.5], ["Te", "4e", 0.2409, 0.2409, 0.2409]], "relaxed_in": "r²SCAN+rVV10", "starting_structure": "a calculated one from the Materials Project"}, "values": {"host_band_gap_eV": 1.72, "stable_charges": [2, 1, 0, -1], "transition_levels": [{"charges": "+2/+1", "above_valence_band_eV": 0.06, "below_conduction_band_eV": 1.66}, {"charges": "+1/0", "above_valence_band_eV": 0.54, "below_conduction_band_eV": 1.18}, {"charges": "0/-1", "above_valence_band_eV": 1.69, "below_conduction_band_eV": 0.02}]}, "ground_state": {"method": "r²SCAN+rVV10", "program": "our DFT code", "energy_above_hull_meV_per_atom": 0, "magnetic_order": "none"}, "notes_on_the_results": {"notes": ["VASP then ran HSE06 on four of the defect's structures and on the perfect cell, with the atoms held. Those are the states that were stable in r²SCAN or might become so, and the hybrid hasn't tested any other charge. The valence-band top is the perfect cell's highest level, moved by r²SCAN's step from its k-point to the true top, and the gap of 1.7 eV is HSE06's by our DFT code. These values leave out spin–orbit coupling, which narrows the ground state's gap by 0.09 eV.", "As the Fermi level rises through the gap, the defect's charge goes from +2 to +1, then 0, then −1. (+2/+1) lies 0.06 eV above the valence-band top and 1.66 eV below the conduction-band bottom. (+1/0) lies 0.54 eV above the valence-band top and 1.18 eV below the conduction-band bottom. (0/−1) lies 1.69 eV above the valence-band top and 0.02 eV below the conduction-band bottom.", "Counting from the valence-band top, the study from r²SCAN+rVV10's energies, in the same gap, has (+2/+1) at 0.23 eV; (+1/0) at 0.65 eV. Not all of that study's levels are settled.", "At a charge of −1, with one unpaired electron and 65% of the atoms' spin on one Ta, it has 2 Cu at 2.50 to 2.67 Å, 1 Te at 2.71 Å and 1 Ta at 2.84 Å, and one Te atom has moved 1.5 Å away from it. At a charge of 0, it has 2 Cu at 2.51 to 2.66 Å, 1 Te at 2.71 Å and 1 Ta at 2.81 Å, and one Te atom has moved 1.5 Å away from it. At a charge of +1, with one unpaired electron and 38% of the atoms' spin on two Te, it has 2 Cu at 2.53 to 2.75 Å, 1 Te at 2.70 Å and 1 Ta at 2.83 Å, and one Te atom has moved 1.3 Å away from it. At a charge of +2, it has 2 Cu at 2.56 to 2.67 Å, 1 Te at 2.70 Å and 1 Ta at 2.86 Å, and one Te atom has moved 1.2 Å away from it.", "That near the valence-band top, and at so high a charge, (+2/+1) may not lie in the gap at all, given the error of the correction for the cell's size.", "The level (0/−1) lies so near the conduction-band bottom that the charge −1 may not be stable."]}, "run_times": {"this_property": ["Our DFT code, r²SCAN single point, 2 runs (8 atoms): 6 s (54 k-points) and 14 s (256 k-points) on 4 vCPUs.", "Our DFT code, r²SCAN single point with band energies, 3 runs (8 atoms): from 7 s (5×5×5 k-mesh, bands at 4 k-points) to 19 s (54 k-points, bands at 29 k-points) on 4 vCPUs, summing to 38 s.", "Our DFT code, HSE06 single point with band energies (8 atoms, 5×5×5 k-mesh, bands at 6 k-points): 1.9 min on 16 vCPUs (Intel Xeon).", "Our DFT code, r²SCAN DFPT Γ-point phonons, permittivity and Born charges with their ground state (8 atoms, 5×5×5 k-mesh, further k-points of its own for the field's response): 22 s on 16 vCPUs (AMD EPYC).", "pydefect, finite-size charge corrections, 19 runs: 2 to 3 s each on 4 vCPUs, summing to 40 s.", "Its runs, timed or not, include those on the perfect crystal, and the semilocal search for the defect's structures."]}}